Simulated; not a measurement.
{"formula": "La2SnS5", "space_group": "Pbam", "property": "effective masses", "method": {"name": "r²SCAN without spin–orbit coupling or phonons, as the bare bands' conductivity masses, averaged over each edge's carriers at 300 K", "program": "The DFT code and BoltzTraP2 26.3.1"}, "notes": ["A carrier's mass is the harmonic mean over directions.", "The distance to the next band is the least at one k-point, among the states within 0.1 eV of the edge.", "Coordinates of k are in the reciprocal axes of the conventional cell.", "The remaining notes are on the crystal's structure and ground state.", "The ground state's two gaps alone don't show whether spin–orbit coupling has inverted the bands."], "caution": "Some of these results are doubtful; see the notes after them.", "values": {"electron_mass_mₑ": 0.21, "electron_masses_by_direction_mₑ": {"along a": 0.21, "along c": 0.21, "along b": 0.22}, "electron_density_of_states_mass_mₑ": 0.19, "effective_density_of_conduction_states_at_300_K_per_cm3": 2.1e+18, "conduction_bottom_at": "Γ", "distance_to_the_next_conduction_band_eV": 0.83, "hole_mass_mₑ": 0.7, "hole_masses_by_direction_mₑ": {"along a": 0.48, "along c": 0.6, "along b": 1.9}, "hole_density_of_states_mass_mₑ": 1.2, "effective_density_of_valence_states_at_300_K_per_cm3": 3.5e+19, "valence_top_at": "near k = (0, 0, 0.13)", "distance_to_the_next_valence_band_eV": 0.11}, "structure": {"cell": {"a": 7.979, "b": 11.352, "c": 4.024}, "sites": [["La", "4g", 0.0741, 0.3312, 0], ["Sn", "2b", 0, 0, 0.5], ["S", "2d", 0, 0.5, 0.5], ["S", "4g", 0.1866, 0.0697, 0], ["S", "4h", 0.1432, 0.7987, 0.5]], "relaxed_in": "r²SCAN", "starting_structure": "a calculated one from the Materials Project"}, "ground_state": {"method": "r²SCAN", "program": "dft", "energy_above_hull_meV_per_atom": 0, "magnetic_order": "none"}, "notes_on_the_results": {"notes": ["The gap of these bands, 0.20 eV, is well under HSE06's with spin–orbit coupling, 0.59, so a light band's mass is probably too light.", "The remaining notes are on the crystal's structure and ground state.", "In r²SCAN, a gap as narrow as this crystal's is often half the real one, or less."], "on_the_method": {"known_error": "These bands' gap is far from HSE06's, which our tests don't cover, and a light band's mass can then be off by a factor of two or more."}}, "run_times": {"this_property": ["r²SCAN single point with band energies, 6 runs (16 atoms, 60 k-points): from 6 s (bands at 36 k-points) to 29 s (bands at 320 k-points) on 16 vCPUs (AMD EPYC), summing to 1.9 min.", "r²SCAN single point with band energies (16 atoms, 60 k-points, bands at 1 k-point): 15 s on 4 vCPUs (AMD EPYC).", "BoltzTraP2, band interpolation and Boltzmann transport (16 atoms, 3 bands, 554 irreducible k-points): 16 s on 4 vCPUs (AMD EPYC).", "Together these used 33 vCPU-minutes."]}}